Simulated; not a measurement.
{"formula": "Ba2SmCu3O6", "space_group": "P4/mmm", "property": "band gap", "method": {"name": "HSE06, without phonons or spin–orbit coupling", "program": "our DFT code", "known_error": "In our tests on nine magnetic oxides of copper, HSE06's gap was always wider than the measured one, by 1.4 eV on average."}, "notes": ["Whether the gap is direct is judged in the zone of the magnetic cell, which is twice as large as the crystal's primitive cell and folds its bands.", "Real 4f levels can lie within the gap, and absorb light below it.", "The remaining notes are on the crystal's structure and ground state.", "Sm is calculated as trivalent, with its 4f electrons held in the core, so their moment and levels are left out. Its PAW file is pslibrary's, regenerated with an added f projector that was set by agreement with VASP.", "r²SCAN can choose the wrong magnetic order, or give one to a crystal that really has none."], "structure": {"cell": {"a": 3.871, "c": 11.91}, "sites": [["Ba", "2g", 0, 0, 0.3079], ["Sm", "1a", 0, 0, 0], ["Cu", "1d", 0.5, 0.5, 0.5], ["Cu", "2h", 0.5, 0.5, 0.1403], ["O", "2h", 0.5, 0.5, 0.3491], ["O", "4i", 0, 0.5, 0.1254]], "relaxed_in": "r²SCAN", "starting_structure": "a calculated one from the Materials Project"}, "values": {"band_gap_eV": 2.29, "gap_type": "indirect", "least_direct_gap_eV": 2.88, "sizes_of_the_largest_moments_within_atomic_spheres_μB": {"Cu": 0.67}}, "ground_state": {"method": "r²SCAN", "program": "our DFT code", "energy_above_hull_meV_per_atom": 0, "band_gap_eV": 0.08, "magnetic_order_without_4f_moments": "antiferromagnetic"}, "run_times": {"this_property": ["Our DFT code, HSE06 single point with band energies, 2 runs (24 atoms, 18 k-points, spin-polarised): 4.4 min (bands at 3 k-points) and 5.0 min (bands at 4 k-points) on 16 vCPUs (AMD EPYC)."]}}